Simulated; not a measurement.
{"film": "Pt", "face": "Pt(111)", "precursor": "Pt(CH3)3Cp", "co_reactants": ["chd"], "abbreviations": {"chd": "1,3-cyclohexadiene, C6H8", "CpH": "cyclopentadiene, C5H6", "Cp": "cyclopentadienyl, C5H5", "C6H6": "benzene, C6H6"}, "about": "A calculated cycle of thermal atomic layer deposition (ALD), in growth on one face of the film itself, so it says nothing of nucleation on another material. Its values are calculated, and use a measurement only where they say so. The precursor and the process may never have been tried, and volatility wasn't calculated. * marks an adsorbed species, (g) a gas and (s) a solid. Formulas show which atoms are joined, and no multiple bonds.", "caveat": "In rev-vdW-DF2's tests of this slab with Cl, CO and an adatom, a finer k-mesh than the energies' moved an energy of adsorption by up to 0.02 eV (1.5%), a wider cell (where the site was the same) by 0.03 eV (1.7%), and more held layers by 0.04 eV (2.7%), where the percentages are of those energies' mean size.", "series": ["Thermal ALD on Pt(111) with chd, in which the metal's precursor changes", "Thermal ALD on Pt(111) from Pt(CH3)3Cp, in which the co-reactant changes", "Thermal ALD from Pt(CH3)3Cp and chd, in which the film or its face changes"], "conditions": "Pt(CH3)3Cp at 10 Pa for 2 s, then chd at 100 Pa for 10 s, each followed by 5 s in vacuum.", "method": {"slab": "The slab was cut from the crystal at rev-vdW-DF2's lattice (a = 3.954 Å), and is 6.8 Å thick, with its lowest 50% of atoms held.", "dft": "Plane-wave PAW DFT in our DFT code. Each adsorbed fragment and each step was calculated alone on a slab about 11 to 14 Å wide. Learned potentials proposed poses and paths, and rev-vdW-DF2 gave the structures and the adsorbates' harmonic vibrations. r²SCAN+rVV10, optB88-vdW and RPBE are single points on those. optB88-vdW is close kin to rev-vdW-DF2, so their agreement shows little. RPBE has no dispersion, and can leave a molecule unbound on those structures, which acts as a false barrier to its landing, so its kinetics means little for bulky precursors.", "network": "The steps were listed by rule: the loss of each ligand, the scissions of small fragments, chosen transfers of H and of ligands, and the ways to volatile products. A step outside that list may be faster. A metal complex or silane that any of our cycles doses is taken only in the pose in which it lands, even where a step makes it on the face. Some have a form that is lower by 0.2 to about 2 eV, so such a step can be far too slow. A larger ligand breaks down only by the one or two routes that a rough search with the learned potential PET-MAD found easiest, and takes H in one order. That choice matters: for one Ru precursor, adding other cycles' carbon fragments cut the growth 7 to 600 times, and the precursor's own deposition thousands of times.", "rates": "Harmonic transition-state theory, on the adsorbates' own modes less a saddle's lowest, with those under 50 cm⁻¹ raised to that, and ideal gases with their full entropy. There's no tunnelling, and equivalent paths count once. Diffusion and a molecule's landing in its adsorbed state are assumed to have no barrier. An atom joins or leaves a solid, with no barrier, as a bare adatom. On a flat face a lone one usually lies well above the solid, so the last ligand may leave more easily at a real step or island. A metal atom can also do so with one of the face's O, as at a kink, and in a further run with one halogen. Either can give etching, which may or may not be real. Where DFT's layers of a compound film's own elements, or of Al or Zn, gather into islands, atoms also pass straight between those and the solids, which can speed etching as well as growth, though a step's values are a lone adatom's. Other atoms first have to leave theirs.", "simulation": "Our own mean-field rate equations, with 15 sites a nm² and nothing fitted to measurements, ran from the clean face for up to 100 cycles. Residues can go on building up for thousands, so even a growth that isn't marked as still changing may later fall, or stop. By-products never return, one with a metal, Si or B but no C or H leaves no faster than its vapour pressure in that functional allows (where it isn't also a reactant, and the calculated solids and 100 Pa of O2 can make it up; RPBE's is often many powers of ten above the others', and can give false etching), and the face keeps its structure. In a cycle, residues stay on top and block the face, and a solid that their chemical potentials favour is only noted. The precursor was also run by itself, on the steps that all its cycles on this face share, and once more with its metal's carbides, nitrides, oxides and phosphides free to grow and one atomic layer of the film within reach. Any carbon of its own can also become graphite, with no barrier, in a third such run, and in no other. In those three its own O, and its N except on a nitride, are crowded as its other fragments are. No other solid has a surface of its own, so the model can miss the growth of an oxide that ends a real window. The cycles ended sooner only where they repeated exactly, or were very slow to integrate. Any others are marked as still changing if their deposit varied by over 5% plus 0.005 atoms a nm² in the last 30, unless they swing. A swing's mean can depend on the time steps. Bare foreign adatoms that are under 1e-20 a site name no solid, unless the face also holds islands of them, or bare carbon chains.", "crowding": "A fragment's binding weakens as in DFT's layers of it, or of one with the same two or more atoms other than H, and steeply beyond the densest, which a small cell can make too sharp for a large ligand. Any other, and NH3, is raised by the layer's spreading pressure times its van der Waals footprint, and if it's volatile by at most its binding. Any attraction in DFT's layers is left out, unless single atoms gather into islands. A gas with a calculated vapour pressure counts as volatile above 1e-4 Pa, a sharp switch that can itself start or stop the growth. Only this cycle's own layers lend their curves, so another cycle on this face may crowd the same fragment differently. A molecule that may lie on top of the layer takes almost no room, so one that evaporates slowly can pile up past a layer. A metal complex's saddle is raised as its reactants are, and any other by the mean of its two sides. There are no hydrogen bonds between unlike species, so NH3 and H2O are hindered too much. In 5678 of our rev-vdW-DF2 calculations of a fragment or a saddle in a layer of another, made after this rule was chosen, the mean rise was 0.52 eV, and 0.80 eV by this rule, whose mean error was 0.50 eV (77% of the rises' mean size). 40% of those layers were of O, CO, Cl or F, and 75% on pure metals. A full layer can jam, since a step's products need their whole size in it, which can give a false lack of growth. Growth can be very sensitive to those sizes: making one residue 7% smaller cut one cycle's a hundredfold, and giving fragments that differ only in H their own sizes, in place of one, moved some onsets by over 200 K, in several functionals alike. The model also assumes that H crowds only H, that bare metal atoms crowd only each other, that a co-reactant's own O, N, halogen, Si, B, Al or Zn species crowd only each other (but for O beside a halide or oxide precursor), and that all the rest crowd each other. In DFT's layers those groups do crowd each other. The assumption stands in for a real layer's defects and for reactions on top of it, so the groups' amounts can add up to more than a real face holds. One further run has a single group. Where a layer was calculated in two cells, and its lone fragment binds more strongly in the wider one than in the narrower, that gain is left out, as is any smaller repulsion."}, "checks_against_measurements": ["This model missed our pass mark against published processes (70% of each outcome right, and temperatures within 50 K, better than guessing their median and 75% in order). So did an earlier version, whose cases guided its changes. It ran at its own doses, on flat faces, and is fitted to no case, but wasn't built blind to any. Growth counted, self-limited or not, at any temperature that the paper tried, unless one foreign solid stayed favoured. The figures are rev-vdW-DF2's. Its new cases are too few for a pass. Of 6 processes that grew the metal, it grew it in 3, but all of those are just old cases with one more dose. In 6 that grew an oxide or a nitride, it grew no metal, but nothing else either. For 7 precursors, its temperatures of decomposition were a mean 219 K from the published ones (42% of the absolute temperature; +162 K with its sign), or 120 K (23%; +40 K) if their carbon can become graphite, against 85 K for guessing their median. Many of the published ones are only upper bounds, and one is disputed. On the old cases, which are no test of the changes, it grew the metal in 19 of the 24 that did (RPBE in 4, and rev-vdW-DF2 in 2 if every adsorbate crowds every other), and wrongly in 3 of the 11 that didn't. It was off by 78 K (16%; +58 K) in 18 lowest reported temperatures of growth, against 47 K for guessing, and by 267 K (50%; +255 K) in 8 of decomposition, or 126 K (24%; +37 K) with graphite, against 86 K. Temperatures outside 50 to 650 °C count as those ends, and without graphite 9 of the 15 precursors didn't decompose below 650 °C. Most of the processes that grew the metal burn the ligands of Ru, Rh or Ir, and none confirms the model's growth from a chloride, or of a silicide or an aluminide.", "The model also missed our pass mark on published processes for Co, Cu, Ni, Pt, W and four nitrides, with no silicide or aluminide among them. They were listed beforehand, but the model was then changed after runs on closely related cycles, and a few weren't calculated. In rev-vdW-DF2 it grew the metal in 13 of 15 that did (7 if every adsorbate crowds every other, and 4 in RPBE), though two of those were only a Cu precursor's own decomposition. The count stayed at 13 until more of nitrogen's steps were added, which made it 14, but that came after these results had been seen, so the gain is no test. It grew the metal in just 2 of 12 more that had been set aside as poorer tests. It grew a conducting nitride in 2 of 10 that did, and only from 450 °C. Of 28 that gave an oxide, another nitride or nothing, it wrongly grew the conductor in 11 (4 with that crowding), and nothing in 14. With O₂ or O₃ as the only co-reactant, all 12 processes of Co, Cu, Ni and W really gave oxides, but it gave the metal in 7. It was off by a mean 122 K (23% of the absolute temperature; +89 K with its sign) in 11 lowest reported temperatures of growth, most of all on the nitrides, against 79 K for guessing their median. In 11 temperatures of decomposition, many only bounds and none on Cu or Ni, it was off by 264 K (51%; +264 K), or 135 K (26%; +84 K) with graphite, against 66 K. Those figures count as 650 °C the 2 that didn't grow below that, and the 7 that didn't decompose (1 with graphite).", "Against the tabulated enthalpies of 26 whole reactions of 12 precursors (halides, carbonyls and RuO₄), for each molecule of precursor, the mean absolute error was 1.57 eV (47% of the mean size) in rev-vdW-DF2, 1.59 (47%) in r²SCAN+rVV10, 1.94 (57%) in optB88-vdW and 1.76 (52%) in RPBE. Every one was too far uphill in every method, so the methods' spread doesn't show this error. VASP repeated three of them in all but RPBE, and was a further 0.05 to 0.36 eV uphill (2% to 13% of the error). In rev-vdW-DF2, 93 differences between them of over 0.3 eV (5.1 on average) were 15% off, and 95% had the right sign. So rev-vdW-DF2 missed our pass mark (0.5 eV and 15%). For 3 that burn two precursors' ligands, the mean absolute error was 5.53 eV (8.9% of the mean size) in rev-vdW-DF2, 4.46 (7.1%) in r²SCAN+rVV10, 5.67 (9.1%) in optB88-vdW and 4.88 (7.8%) in RPBE. So rev-vdW-DF2 missed our pass mark (the same).", "Against 15 barriers of small molecules on Ru, Rh, Ir and NiAl, derived from measurements (three are those of functionals that match molecular beams, one of them RPBE), the mean absolute error was 0.41 eV (46% of the mean size) in rev-vdW-DF2, 0.50 (55%) in r²SCAN+rVV10, 0.35 (39%) in optB88-vdW and 0.16 (18%) in RPBE. On average rev-vdW-DF2 put the 7 from the gas 0.56 eV (77%) too low, the 5 splittings on the surface 0.29 eV (31%) too low and the 3 recombinations 0.28 eV (22%) too high. In rev-vdW-DF2, 29 differences between them of over 0.2 eV (0.87 on average) were 58% off, and 86% had the right sign. So rev-vdW-DF2 missed our pass mark (0.2 eV and 25%, with differences under 50% off and 85% right in sign). RPBE met it. Trends between faces are barely tested. No measured case had a halogen, a precursor or a large ligand, or was on Mo or a silicide.", "Against 9 binding energies of H, O and small molecules on Ru, Rh and Ir, derived from measurements, the mean absolute error was 0.33 eV (29% of the mean size) in rev-vdW-DF2, 0.49 (43%) in r²SCAN+rVV10, 0.33 (29%) in optB88-vdW and 0.29 (25%) in RPBE. In rev-vdW-DF2, all of them were too strong. RPBE's error is mostly that of NH₃ and two alkanes, which it binds too weakly or not at all. In rev-vdW-DF2, 7 differences between them of over 0.2 eV (0.61 on average) were 25% off, and 100% had the right sign. So rev-vdW-DF2 missed our pass mark (0.2 eV and 25%, with differences under 50% off and 85% right in sign). Trends between faces are barely tested. No measured case had a halogen, a precursor or a large ligand, or was on Mo or a compound."], "this_network": {"fragments": 70, "steps": {"with a saddle": 89, "with no saddle on their lowest proposed path": 4, "with an estimated top": 3}, "layers": 8}, "how_steps_are_given": "Each functional's list is the reaction energy and the barrier (electronic, in eV), and log10 of the rate constant per second at 200, 300 and 400 °C. All are for the bare face, and count from reactants that lie apart, so crowding changes them. A rate is the constant times each reactant's coverage, and a landing's is for one site at its dose's pressure. The bonds and the prefactor are rev-vdW-DF2's, and the prefactor goes with the electronic barrier at 300 °C. The lists of fastest steps rank only scissions, chosen transfers and desorption, and not additions or most other reverse steps, which may be faster.", "cycle": {"simulation": "rev-vdW-DF2's at 100 °C", "outcome": "self-limited growth", "its last cycle's balance for each Pt atom, to two figures, without traces but with side reactions, which an endless supply of gas can make huge": "Pt(CH3)3Cp(g) + 1.2e+06 chd(g) → Pt(s) + 5.1 cyclo[CH2CH2CH2CH2CHCH](g) + 1.2e+06 C6H6(g) + CpH(g) + 1.2e+06 H2(g) + 3 CH4(g)", "route": "One closed route along that cycle's net flows, for one unit of Pt. Others run beside it, so its net reaction needn't be the balance.", "net": {"reaction": "Pt(CH3)3Cp(g) + 5 chd(g) → Pt(s) + 5 C6H6(g) + CpH(g) + 3 H2(g) + 3 CH4(g)", "electronic energy, and free energy at 200, 300 and 400 °C with each gas at 1 bar, in eV": {"rev-vdW-DF2": [-4.29, -8.34, -9.03, -9.72], "r²SCAN+rVV10": [-4.15, -8.21, -8.89, -9.58], "optB88-vdW": [-4.45, -8.51, -9.19, -9.88], "RPBE": [-4.89, -8.95, -9.64, -10.33]}, "agreement": "The functionals agree on the sign at 300 °C, where they differ by up to 0.75 eV, or 8% of its mean size.", "by_other_methods": {"about": "Enthalpy at 298 K, partly from measurement. The gases and the solid's free atoms are in each method, in Gaussians, with rev-vdW-DF2's vibrations. The atoms condense by their elements' measured enthalpies of sublimation (CRC Handbook, 2000), and a compound forms from its elements in rev-vdW-DF2. It has no spin–orbit coupling, whose lowering of a heavy atom would put deposition further downhill. No rate or simulation uses it. Against the tabulated enthalpies of 12 reductions of gaseous halides and oxides by H₂, the mean absolute error was 0.46 eV (20% of the mean size) in ωB97M-V, 0.55 (23%) in ωB97M(2) and 0.35 (15%) in CCSD(T). So ωB97M-V missed our pass mark (0.5 eV and 15%). On the 26 reactions by which the slabs' methods were checked, the mean absolute error was 0.72 eV (21% of the mean size) in ωB97M-V, 0.85 (25%) in ωB97M(2) and 0.32 (9.4%) in CCSD(T). On the 3 that burn ligands, the mean absolute error was 1.68 eV (2.7% of the mean size) in ωB97M-V, 1.68 (2.7%) in ωB97M(2) and 0.32 (2.1%) in CCSD(T) (on the 1 that gave a value). No scored case had Rh or Ir.", "enthalpy_at_25_°C_eV": {"CCSD(T)": -4.43, "ωB97M-V": -4.96, "ωB97M(2)": -4.47}}}, "doses": [{"dose": "Pt(CH3)3Cp", "sum": "Pt(CH3)3Cp(g) → Pt(s) + (Cp)* + 3 H2(g) + 3 CH*", "steps": [{"step": "Pt(CH3)3Cp(g) → Pt(CH3)3(Cp)*", "rev-vdW-DF2": [-1.28, 0.0, 3.7, 3.6, 3.6], "r²SCAN+rVV10": [-1.66, 0.0, 3.7, 3.6, 3.6], "optB88-vdW": [-1.28, 0.0, 3.7, 3.6, 3.6], "RPBE": [0.25, 0.25, -4.5, -3.9, -3.4]}, {"step": "Pt(CH3)3(Cp)* → Pt(cyclo[CCHCHCHCH])(CH3)3* + H*", "rev-vdW-DF2": [-1.62, 0.56, 8.0, 8.9, 9.5], "r²SCAN+rVV10": [-1.93, 0.63, 7.3, 8.3, 9.0], "optB88-vdW": [-1.46, 0.52, 8.5, 9.3, 9.8], "RPBE": [-0.66, 0.57, 8.0, 8.8, 9.4], "bonds_at_the_saddle": "C–H 1.51 Å", "log10_prefactor": 13.8}, {"step": "Pt(cyclo[CCHCHCHCH])(CH3)3* → Pt(CH3)3* + cyclo[CCHCHCHCH]*", "rev-vdW-DF2": [-0.04, 0.33, 9.7, 10.3, 10.8], "r²SCAN+rVV10": [-0.11, 0.39, 9.1, 9.8, 10.4], "optB88-vdW": [-0.04, 0.21, 11.0, 11.4, 11.7], "RPBE": [-0.24, 0.08, 12.4, 12.5, 12.7], "bonds_at_the_saddle": "Pt–C 2.79 Å", "log10_prefactor": 13.3}, {"step": "Pt(CH3)3* → Pt(CH3)2* + CH3*", "rev-vdW-DF2": [-0.18, 0.66, 6.1, 7.2, 8.0], "r²SCAN+rVV10": [-0.26, 0.62, 6.6, 7.6, 8.3], "optB88-vdW": [-0.16, 0.71, 5.6, 6.8, 7.7], "RPBE": [-0.17, 0.88, 3.8, 5.3, 6.4], "bonds_at_the_saddle": "Pt–C 2.17 Å", "log10_prefactor": 13.0}, {"step": "Pt(CH3)2* → Pt(CH3)* + CH3*", "note": "Its lowest proposed path had no saddle. Any further barrier is the height of a pose on that path over the lowest one.", "rev-vdW-DF2": [-0.04, 0.41, 8.5, 9.1, 9.6], "r²SCAN+rVV10": [-0.14, 0.34, 9.2, 9.8, 10.2], "optB88-vdW": [-0.01, 0.45, 8.0, 8.8, 9.3], "RPBE": [0.06, 0.61, 6.4, 7.4, 8.2], "log10_prefactor": 12.8}, {"step": "CH3* → CH2* + H*", "times": "3", "rev-vdW-DF2": [0.09, 0.7, 5.6, 6.7, 7.5], "r²SCAN+rVV10": [-0.02, 0.63, 6.4, 7.3, 8.0], "optB88-vdW": [0.22, 0.83, 4.2, 5.6, 6.5], "RPBE": [0.28, 0.88, 3.7, 5.2, 6.2], "bonds_at_the_saddle": "C–H 1.54 Å", "log10_prefactor": 12.9}, {"step": "CH2* → CH* + H*", "times": "3", "rev-vdW-DF2": [-0.62, 0.18, 12.1, 12.3, 12.4], "r²SCAN+rVV10": [-0.77, 0.08, 13.0, 13.1, 13.1], "optB88-vdW": [-0.5, 0.28, 11.0, 11.3, 11.6], "RPBE": [-0.52, 0.27, 11.2, 11.5, 11.7], "bonds_at_the_saddle": "C–H 1.35 Å", "log10_prefactor": 13.9}, {"step": "cyclo[CCHCHCHCH]* + H* → (Cp)*", "rev-vdW-DF2": [-0.78, 0.57, 6.9, 8.1, 8.9], "r²SCAN+rVV10": [-0.66, 6.2, 7.4, 8.3], "optB88-vdW": [-0.89, 0.57, 7.0, 8.1, 8.9], "RPBE": [-0.88, 0.58, 6.9, 8.0, 8.8], "bonds_at_the_saddle": "C–H 1.68 Å", "log10_prefactor": 13.1}, {"step": "2 H* → H2*, with no saddle by assumption", "times": "3", "note": "Many starts of H2* fell apart as they relaxed on the learned potential PET-MAD, so the simulation lets it split and rejoin with no saddle, beside any path that has one. DFT didn't test that.", "reaction_energy_eV": {"rev-vdW-DF2": 0.86, "r²SCAN+rVV10": 1.13, "optB88-vdW": 0.69, "RPBE": 0.65}}, {"step": "H2* → H2(g)", "times": "3", "rev-vdW-DF2": [0.06, 0.06, 11.6, 11.6, 11.5], "r²SCAN+rVV10": [0.08, 0.08, 11.4, 11.4, 11.3], "optB88-vdW": [0.07, 0.07, 11.5, 11.5, 11.4], "RPBE": [-0.04, 0.0, 12.7, 12.4, 12.3], "log10_prefactor": 12.1}, {"step": "Pt(CH3)* + (Cp)* → Pt(CH3)(Cp)*", "rev-vdW-DF2": [0.18, 0.6, 6.9, 8.0, 8.8], "r²SCAN+rVV10": [0.23, 0.7, 5.7, 7.0, 8.0], "optB88-vdW": [0.15, 0.48, 8.1, 9.0, 9.7], "RPBE": [0.22, 0.55, 7.3, 8.4, 9.1], "bonds_at_the_saddle": "Pt–C 3.06 Å", "log10_prefactor": 13.2}, {"step": "Pt(CH3)(Cp)* → Pt(Cp)* + CH3*", "rev-vdW-DF2": [0.0, 0.59, 6.9, 7.9, 8.6], "r²SCAN+rVV10": [0.13, 0.59, 6.9, 7.9, 8.7], "optB88-vdW": [-0.09, 6.4, 7.5, 8.3], "RPBE": [-0.65, 0.78, 4.8, 6.2, 7.2], "bonds_at_the_saddle": "Pt–C 2.16 Å", "log10_prefactor": 13.1}, {"step": "Pt(Cp)* → Pt* + (Cp)*", "rev-vdW-DF2": [0.04, 0.5, 6.5, 7.3, 7.8], "r²SCAN+rVV10": [-0.16, 0.34, 8.2, 8.7, 9.1], "optB88-vdW": [0.13, 0.61, 5.3, 6.3, 7.0], "RPBE": [0.8, 1.34, -2.4, -0.1, 1.6], "bonds_at_the_saddle": "Pt–C 2.49 Å", "log10_prefactor": 11.7}, {"step": "Pt* → Pt(s)", "reaction_energy_eV": {"rev-vdW-DF2": -1.16, "r²SCAN+rVV10": -1.13, "optB88-vdW": -1.11, "RPBE": -1.03}}]}, {"dose": "chd", "sum": "5 chd(g) + (Cp)* + 3 CH* → 5 C6H6(g) + CpH(g) + 3 CH4(g)", "steps": [{"step": "chd(g) → chd*", "times": "5", "rev-vdW-DF2": [-2.43, 0.0, 5.0, 4.9, 4.9], "r²SCAN+rVV10": [-2.92, 0.0, 5.0, 4.9, 4.9], "optB88-vdW": [-2.32, 0.0, 5.0, 4.9, 4.9], "RPBE": [-0.74, 0.0, 5.0, 4.9, 4.6]}, {"step": "chd* → cyclo[CH2CHCHCHCHCH]* + H*", "times": "5", "rev-vdW-DF2": [-0.36, 7.3, 8.3, 9.0], "r²SCAN+rVV10": [-0.49, 0.6, 7.7, 8.7, 9.3], "optB88-vdW": [-0.24, 0.75, 6.2, 7.4, 8.2], "RPBE": [-0.14, 0.81, 5.5, 6.8, 7.7], "bonds_at_the_saddle": "C–H 1.53 Å", "log10_prefactor": 13.9}, {"step": "cyclo[CH2CHCHCHCHCH]* → C6H6* + H*", "times": "5", "rev-vdW-DF2": [-0.38, 0.7, 7.2, 8.3, 9.2], "r²SCAN+rVV10": [-0.52, 0.65, 7.7, 8.8, 9.5], "optB88-vdW": [-0.26, 0.81, 6.1, 7.4, 8.4], "RPBE": [-0.22, 0.82, 5.9, 7.3, 8.2], "bonds_at_the_saddle": "C–H 1.56 Å", "log10_prefactor": 14.5}, {"step": "C6H6* → C6H6(g)", "times": "5", "rev-vdW-DF2": [2.06, 2.06, -3.5, 0.2, 2.8], "r²SCAN+rVV10": [2.58, 2.58, -9.1, -4.4, -1.1], "optB88-vdW": [1.83, 1.83, -1.1, 2.2, 4.5], "RPBE": [0.23, 0.23, 13.0, 13.1, 13.1], "log10_prefactor": 18.3}, {"step": "(Cp)* + H* → CpH*", "rev-vdW-DF2": [0.17, 0.95, 3.2, 5.0, 6.3], "r²SCAN+rVV10": [0.27, 1.07, 2.0, 4.0, 5.4], "optB88-vdW": [0.06, 0.9, 3.8, 5.5, 6.7], "RPBE": [0.01, 0.9, 3.8, 5.5, 6.7], "bonds_at_the_saddle": "C–H 1.65 Å", "log10_prefactor": 13.4}, {"step": "CpH* → CpH(g)", "rev-vdW-DF2": [2.37, 2.37, -5.8, -1.6, 1.4], "r²SCAN+rVV10": [2.82, 2.82, -10.7, -5.6, -2.0], "optB88-vdW": [2.25, 2.25, -4.6, -0.6, 2.3], "RPBE": [0.87, 0.87, 10.1, 11.6, 12.6], "log10_prefactor": 19.2}, {"step": "CH* + H* → CH2*", "times": "3", "rev-vdW-DF2": [0.62, 0.79, 4.3, 5.8, 6.9], "r²SCAN+rVV10": [0.77, 0.85, 3.5, 5.3, 6.5], "optB88-vdW": [0.5, 0.79, 4.3, 5.9, 6.9], "RPBE": [0.52, 0.79, 4.3, 5.8, 6.9], "bonds_at_the_saddle": "C–H 1.35 Å", "log10_prefactor": 12.8}, {"step": "CH2* + H* → CH3*", "times": "3", "rev-vdW-DF2": [-0.09, 0.61, 6.2, 7.5, 8.3], "r²SCAN+rVV10": [0.02, 0.65, 5.7, 7.0, 8.0], "optB88-vdW": [-0.22, 0.61, 6.2, 7.5, 8.3], "RPBE": [-0.28, 0.6, 6.3, 7.5, 8.4], "bonds_at_the_saddle": "C–H 1.54 Å", "log10_prefactor": 12.8}, {"step": "CH3* + H* → CH4*", "times": "3", "rev-vdW-DF2": [0.12, 0.78, 4.8, 6.3, 7.3], "r²SCAN+rVV10": [0.29, 0.86, 3.9, 5.6, 6.8], "optB88-vdW": [0.03, 0.81, 4.5, 6.1, 7.2], "RPBE": [-0.21, 0.77, 4.9, 6.4, 7.5], "bonds_at_the_saddle": "C–H 1.48 Å", "log10_prefactor": 13.2}, {"step": "CH4* → CH4(g)", "times": "3", "rev-vdW-DF2": [0.15, 0.15, 11.4, 11.5, 11.6], "r²SCAN+rVV10": [0.21, 0.21, 10.8, 11.0, 11.1], "optB88-vdW": [0.19, 0.19, 11.0, 11.1, 11.2], "RPBE": [-0.11, 0.0, 13.0, 13.1, 13.1], "log10_prefactor": 12.9}]}]}, "competing_reactions": {"fastest_steps_of_each_reactant_and_ligand": {"Pt(CH3)3(Cp)*": [{"step": "Pt(CH3)3(Cp)* → Pt(cyclo[CCHCHCHCH])(CH3)3* + H*", "values": "as above"}, {"step": "Pt(CH3)3(Cp)* → Pt(CH3)3* + (Cp)*", "note": "Its top isn't a converged saddle, but is held where a learned potential's was.", "rev-vdW-DF2": [-2.43, 0.56, 7.5, 8.5, 9.1], "r²SCAN+rVV10": [-2.7, 0.49, 8.2, 9.1, 9.6], "optB88-vdW": [-2.38, 0.6, 7.0, 8.1, 8.8], "RPBE": [-1.78, 0.92, 3.7, 5.3, 6.4], "log10_prefactor": 13.4}, {"step": "Pt(CH3)3(Cp)* + H* → Pt(CH3)3* + CpH*", "note": "Its top isn't a converged saddle, but is held where a learned potential's was.", "rev-vdW-DF2": [-2.26, 6.8, 8.1, 8.9], "r²SCAN+rVV10": [-2.42, 0.7, 6.6, 7.9, 8.8], "optB88-vdW": [-2.32, 0.7, 6.6, 7.9, 8.8], "RPBE": [-1.77, 0.79, 5.6, 7.0, 8.1], "log10_prefactor": 14.0}, {"step": "Pt(CH3)3(Cp)* → Pt(CH3)3Cp(g)", "rev-vdW-DF2": [1.28, 1.28, 4.8, 7.1, 8.7], "r²SCAN+rVV10": [1.66, 1.66, 0.8, 3.8, 5.8], "optB88-vdW": [1.28, 1.28, 4.8, 7.1, 8.7], "RPBE": [-0.25, 0.0, 13.0, 13.1, 13.1], "log10_prefactor": 18.4}], "chd*": [{"step": "chd* → cyclo[CH2CHCHCHCHCH]* + H*", "values": "as above"}, {"step": "chd* → chd(g)", "rev-vdW-DF2": [2.43, 2.43, -6.7, -2.3, 0.8], "r²SCAN+rVV10": [2.92, 2.92, -11.9, -6.6, -2.9], "optB88-vdW": [2.32, 2.32, -5.5, -1.3, 1.6], "RPBE": [0.74, 0.74, 11.3, 12.6, 13.1], "log10_prefactor": 19.1}], "CH3*": [{"step": "CH3* → CH2* + H*", "values": "as above"}, {"step": "CH3* → CH3(g)", "rev-vdW-DF2": [2.28, 2.28, -7.2, -3.2, -0.5], "r²SCAN+rVV10": [2.24, 2.24, -6.8, -2.9, -0.2], "optB88-vdW": [2.25, 2.25, -6.9, -3.0, -0.3], "RPBE": [1.75, 1.75, -1.6, 1.4, 3.5], "log10_prefactor": 16.8}], "(Cp)*": [{"step": "(Cp)* → cyclo[CCHCHCHCH]* + H*", "rev-vdW-DF2": [0.78, 1.35, 0.6, 2.9, 4.5], "r²SCAN+rVV10": [0.66, 1.3, 1.1, 3.3, 4.9], "optB88-vdW": [0.89, 1.45, -0.5, 2.0, 3.7], "RPBE": [0.88, 1.46, -0.6, 1.9, 3.7], "bonds_at_the_saddle": "C–H 1.68 Å", "log10_prefactor": 14.7}, {"step": "(Cp)* → CHCHCHCHCH*", "rev-vdW-DF2": [0.36, 1.44, -1.4, 1.2, 3.0], "r²SCAN+rVV10": [0.25, 1.44, -1.5, 1.1, 3.0], "optB88-vdW": [0.42, 1.52, -2.2, 0.5, 2.4], "RPBE": [0.45, 1.54, -2.5, 0.3, 2.2], "bonds_at_the_saddle": "C–C 2.06 Å", "log10_prefactor": 13.8}]}, "the_precursor_alone": {"about": "One dose and purge of the precursor on the clean face at 400 °C, in rev-vdW-DF2's simulation.", "gases_given_off_less_taken_up_per_nm2": {"H2(g)": 9.4, "Pt(CH3)3Cp(g)": -2.0, "CH4(g)": 0.28}, "left_on_each_nm2": {"CCHCHC*": 3.2, "CCHCHCHC*": 0.57, "C*": 0.14}, "one_of_its_routes": "Pt(CH3)3Cp(g) → Pt(s) + CCHCHCHC* + 3/4 CCHCHC* + 19/4 H2(g)", "steps": [{"step": "Pt(CH3)3Cp(g) → Pt(CH3)3(Cp)*", "values": "as above"}, {"step": "Pt(CH3)3(Cp)* → Pt(cyclo[CCHCHCHCH])(CH3)3* + H*", "values": "as above"}, {"step": "Pt(cyclo[CCHCHCHCH])(CH3)3* → Pt(CH3)3* + cyclo[CCHCHCHCH]*", "values": "as above"}, {"step": "cyclo[CCHCHCHCH]* → CHCHCHCHC*", "rev-vdW-DF2": [-0.52, 1.26, 0.5, 2.8, 4.4], "r²SCAN+rVV10": [-0.66, 1.33, -0.3, 2.1, 3.8], "optB88-vdW": [-0.46, 1.23, 0.7, 3.0, 4.5], "RPBE": [-0.45, 1.21, 1.0, 3.2, 4.7], "bonds_at_the_saddle": "C–C 2.04 Å", "log10_prefactor": 13.8}, {"step": "Pt(CH3)3* → Pt(CH3)2* + CH3*", "values": "as above"}, {"step": "CHCHCHCHC* → CCHCHCHC* + H*", "rev-vdW-DF2": [-0.16, 0.6, 8.5, 9.4, 10.1], "r²SCAN+rVV10": [-0.11, 0.57, 8.8, 9.7, 10.3], "optB88-vdW": [-0.2, 0.63, 8.1, 9.1, 9.9], "RPBE": [-0.37, 0.58, 8.7, 9.6, 10.2], "bonds_at_the_saddle": "C–H 1.43 Å", "log10_prefactor": 14.7}, {"step": "Pt(CH3)2* → Pt(CH3)* + CH3*", "values": "as above"}, {"step": "Pt(CH3)* → Pt* + CH3*", "note": "Its lowest proposed path had no saddle. Any further barrier is the height of a pose on that path over the lowest one.", "rev-vdW-DF2": [0.22, 5.6, 6.7, 7.5], "r²SCAN+rVV10": [0.2, 5.6, 6.8, 7.6], "optB88-vdW": [0.18, 5.6, 6.8, 7.5], "RPBE": [0.38, 0.86, 3.3, 4.8, 5.9], "log10_prefactor": 12.4}, {"step": "CH3* → CH2* + H*", "times": "3", "values": "as above"}, {"step": "CH2* → CH* + H*", "times": "3", "values": "as above"}, {"step": "CH* → C* + H*", "times": "9/4", "rev-vdW-DF2": [0.46, 1.2, 1.6, 3.6, 5.1], "r²SCAN+rVV10": [0.29, 1.1, 2.6, 4.5, 5.8], "optB88-vdW": [0.55, 1.3, 0.5, 2.8, 4.4], "RPBE": [0.61, 1.36, -0.1, 2.2, 3.9], "bonds_at_the_saddle": "C–H 1.54 Å", "log10_prefactor": 14.2}, {"step": "CH* + C* → CHC*", "times": "3/4", "rev-vdW-DF2": [0.85, 1.52, -3.2, -0.4, 1.6], "r²SCAN+rVV10": [1.0, 1.57, -3.8, -0.9, 1.2], "optB88-vdW": [0.84, 1.59, -4.0, -1.1, 1.0], "RPBE": [0.84, 1.65, -4.6, -1.5, 0.6], "bonds_at_the_saddle": "C–C 1.52 Å", "log10_prefactor": 13.0}, {"step": "CHC* + H* → C2H2*", "times": "3/4", "rev-vdW-DF2": [-0.66, 5.6, 6.9, 7.7], "r²SCAN+rVV10": [-0.5, 0.74, 4.6, 6.0, 7.0], "optB88-vdW": [-0.78, 0.61, 5.9, 7.1, 8.0], "RPBE": [-0.79, 0.6, 6.1, 7.2, 8.0], "bonds_at_the_saddle": "C–H 1.58 Å", "log10_prefactor": 12.5}, {"step": "C2H2* + C* → CHCHC*", "times": "3/4", "rev-vdW-DF2": [0.11, 1.41, -1.6, 1.0, 2.8], "r²SCAN+rVV10": [0.22, 1.59, -3.5, -0.6, 1.5], "optB88-vdW": [0.08, 1.36, -1.1, 1.4, 3.2], "RPBE": [0.05, 1.35, -0.9, 1.5, 3.3], "bonds_at_the_saddle": "C–C 2.11 Å", "log10_prefactor": 13.4}, {"step": "CHCHC* + C* → CCHCHC*", "times": "3/4", "rev-vdW-DF2": [-0.48, 1.35, -1.1, 1.4, 3.2], "r²SCAN+rVV10": [-0.31, 1.56, -3.3, -0.5, 1.5], "optB88-vdW": [-0.5, 1.33, -0.9, 1.5, 3.3], "RPBE": [-0.54, 1.31, -0.7, 1.7, 3.4], "bonds_at_the_saddle": "C–C 2.19 Å", "log10_prefactor": 13.3}, {"step": "2 H* → H2*, with no saddle by assumption", "times": "19/4", "values": "as above"}, {"step": "H2* → H2(g)", "times": "19/4", "values": "as above"}, {"step": "Pt* → Pt(s)", "values": "as above"}]}, "by_thermodynamics": {"about": "Each reactant's most favourable overall reaction by itself or with the film, whatever its rate, among the calculated solids and this network's gases, by rev-vdW-DF2's free energy at 300 °C.", "Pt(CH3)3Cp": {"reaction": "Pt(CH3)3Cp(g) → Pt(s) + 9/2 C(s) + 7/2 CH4(g)", "electronic energy, and free energy at 200, 300 and 400 °C with each gas at 1 bar, in eV": {"rev-vdW-DF2": [-4.91, -6.23, -6.48, -6.71], "r²SCAN+rVV10": [-5.05, -6.37, -6.62, -6.85], "optB88-vdW": [-4.97, -6.28, -6.53, -6.77], "RPBE": [-4.32, -5.64, -5.89, -6.12]}, "agreement": "The functionals agree on the sign at 300 °C, where they differ by up to 0.73 eV, or 11% of its mean size."}, "chd": {"reaction": "chd(g) → 4 C(s) + 2 CH4(g)", "electronic energy, and free energy at 200, 300 and 400 °C with each gas at 1 bar, in eV": {"rev-vdW-DF2": [-2.61, -3.19, -3.29, -3.38], "r²SCAN+rVV10": [-2.76, -3.33, -3.44, -3.53], "optB88-vdW": [-2.65, -3.22, -3.32, -3.42], "RPBE": [-2.14, -2.71, -2.81, -2.91]}, "agreement": "The functionals agree on the sign at 300 °C, where they differ by up to 0.63 eV, or 20% of its mean size."}}, "decomposition_in_the_gas": {"method": "Single points in Gaussian bases in our DFT code, on PBE0-D3(BJ) structures, for the single steps that a search with the learned potential OrbMol-v2 found likeliest. Saddles have transition-state theory's rates, and bonds that break without one a ceiling, from rejoining at every collision. The rates are for 10 Pa of the vapour in 100 Pa of N2, and are forward ones alone, so less is lost where the products rejoin. Surfaces, chains and routes of several steps aren't counted, and can be far faster. Against 5 measured rates of silanes' and aluminium alkyls' eliminations at high pressure, the rates were off by a mean factor of 18.1 in ωB97M-V, 19.8 in PBE0-D3(BJ) and 86.0 in r²SCAN-D4. As free-energy barriers, in ωB97M-V, 8 differences between them of over 0.2 eV (0.68 on average) were 29% off, and 100% had the right sign. So ωB97M-V missed our pass mark (tenfold, with differences under 50% off and 85% right in sign). No transition metal's rate was checked, nor the slowing at low pressure. These rates aren't in the simulation.", "Pt(CH3)3Cp": {"fastest_at_400_°C": "Pt(CH3)3Cp → Pt(CH3)2Cp + CH3", "doubts": ["The total lacks Pt(CH3)3Cp → Pt(cyclo[CCHCHCHCH])(CH3)2 + CH4, which has no rate but may be faster."], "log10 of a ceiling on the calculated channels' forward rate per second at 200, 300 and 400 °C": {"ωB97M-V": [-4.9, -0.8, 2.1], "PBE0-D3(BJ)": [-4.5, -0.5, 2.4], "r²SCAN-D4": [-3.4, 0.5, 3.2], "ωB97M(2)": [-6.5, -2.1, 1.0], "CCSD(T)": [-6.0, -1.7, 1.3]}}, "chd": {"fastest_at_400_°C": "chd → cyclo[CH2CHCHCHCHCH] + H", "doubts": ["A molecule with a ring or a multiple bond often falls apart fastest by a shift of hydrogen, a retro-ene step or its ring's opening, which the total lacks."], "log10 of a ceiling on the calculated channels' forward rate per second at 200, 300 and 400 °C": {"ωB97M-V": [-17.9, -11.9, -7.6], "PBE0-D3(BJ)": [-15.8, -10.2, -6.2], "r²SCAN-D4": [-14.8, -9.3, -5.4], "ωB97M(2)": [-18.4, -12.3, -7.9], "CCSD(T)": [-18.5, -12.3, -8.0]}}}}, "simulated_growth": {"about": "Simulated every 25 °C. Growth is the metal's atoms a nm² in the last cycle, and counts from 0.15. It's unlimited, as in chemical vapour deposition, if it's over 30 or if a dose of the precursor by itself still deposits over a quarter as much after 200 to 1,900 s of it, on the shared steps, which lack any traps or routes that this cycle's add. That deposit may then still be changing, by tenfold or more. What one reactant deposits otherwise is named at about that share, and etching is a net loss of the metal. Such rates assume an endless supply of gas. Self-limited growth needn't be saturated, since the cycle may clear the residues that stop a reactant by itself. A window is where growth is self-limited, the metal's share of the deposit is within 9 at.% of the film's, the precursor doesn't go on depositing with its residues, and no foreign solid is named. One is named only if it's favoured at the end of every dose (in unlimited growth, of the precursor's), among the elements and the incomplete set of compounds, nearly all binary, that were calculated. The face also has to hold over one atom a nm² of each of its foreign elements, even if only in whole ligands, so a solid may be favoured within a window too. Of several, the one that gains most for each of its atoms is named, though another may be more stable. All four functionals put every checked deposition from a halide, a carbonyl or RuO4 too far uphill, by about half of its enthalpy's mean size, so a lack of growth, or etching, may be false even where they agree.", "doubt": "As the precursor lands, a ligand already lets go of much of its hold on the metal, so its binding includes that, and its first barriers aren't those of the whole molecule. Whether a search finds such a form is partly chance, and can make similar precursors' binding differ by over 2 eV. The precursor's carbon has no sink in the model's main runs, so any that stays shuts the face, and limits the growth by assumption. A lack of deposition by the precursor alone, or a window's upper end, is therefore no sign that it's stable. In the other limit, if its carbon can also become graphite with no barrier, which may be too easy, the precursor alone first goes on depositing at 425 °C in rev-vdW-DF2. Only bare C atoms and chains become graphite, so any other fragments can jam the face, and delay that by over 100 K. Whether rev-vdW-DF2 has a window rests on which adsorbates are assumed to crowd each other.", "rev-vdW-DF2": {"outcomes": {"50 °C": "self-limited growth, with solid C favoured", "75 to 125 °C": "self-limited growth", "150 °C": "self-limited growth, with solid C favoured", "175 to 625 °C": "no growth of Pt, with solid C favoured", "650 °C": "unlimited growth, with solid C favoured"}, "°C": [100, 150, 200, 250, 300, 350, 400], "Pt in a cycle": [1.0, 0.37, 0.071, 0, 0.029, 0.06, 0.031], "Pt from the precursor alone, with no sink for its carbon": [0.0077, 0.011, 0.0077, 0, 0, 0, 0], "Pt from the precursor alone, if its residues can form solids, and its carbon graphite, with no barrier": [0.017, 0.027, 0.0063, 0, 0, 0.014, 0], "still_changing_in_the_last_cycle": "150 to 225 and 300 °C", "earlier_cycles_that_did_grow_where_the_last_doesn't,_if_ten_or_more": {"175 °C": 56, "200 °C": 60, "225 °C": 26, "250 °C": 12, "275 °C": 13, "300 °C": 15}, "C left in broken ligands by its first dose": [4.6, 3.4, 5.6, 12, 15, 16, 16]}, "r²SCAN+rVV10": {"outcomes": {"50 to 125 °C": "self-limited growth", "150 °C": "self-limited growth, with solid C favoured", "175 to 225 °C": "no growth of Pt", "250 to 525 °C": "no growth of Pt, with solid C favoured", "550 °C": "the equations couldn't be integrated", "575 to 650 °C": "no growth of Pt, with solid C favoured"}, "°C": [100, 150, 200, 250, 300, 350, 400], "Pt in a cycle": [1.2, 0.93, 0.036, 0.012, 0, 0.014, 0], "Pt from the precursor alone, with no sink for its carbon": [0.013, 0, 0, 0, 0, 0, 0], "Pt from the precursor alone, if its residues can form solids, and its carbon graphite, with no barrier": [0.028, 0.099, 0.014, 0, 0.026, 0.011, 0], "still_changing_in_the_last_cycle": "150 to 175, 250 and 300 °C", "earlier_cycles_that_did_grow_where_the_last_doesn't,_if_ten_or_more": {"175 °C": 47, "250 °C": 21, "275 °C": 11}, "C left in broken ligands by its first dose": [3.9, 4.2, 7.0, 13, 16, 16, 17]}, "optB88-vdW": {"outcomes": {"50 °C": "no growth of Pt, with solid C favoured", "75 to 125 °C": "self-limited growth, with solid C favoured", "150 to 300 °C": "no growth of Pt, with solid C favoured", "325 to 650 °C": "self-limited growth, with solid C favoured"}, "°C": [100, 150, 200, 250, 300, 350, 400], "Pt in a cycle": [0.69, 0.051, 0, 0, 0.0082, 0.43, 0.57], "Pt from the precursor alone, with no sink for its carbon": [0.011, 0, 0, 0, 0, 0, 0.0087], "Pt from the precursor alone, if its residues can form solids, and its carbon graphite, with no barrier": [0.01, 0, 0.0058, 0.02, 0, 0, 0.0066], "still_changing_in_the_last_cycle": "125 to 150 °C", "earlier_cycles_that_did_grow_where_the_last_doesn't,_if_ten_or_more": {"150 °C": 68, "175 °C": 23, "200 °C": 11}, "C left in broken ligands by its first dose": [7.6, 4.7, 8.1, 14, 17, 16, 16], "at_50_°C_where_the_cycles_give_no_growth": {"left_on_each_nm2": {"C6H6*": 2.9}, "most_limiting_step": "Pt(CH3)3(Cp)* → Pt(CH3)3* + (Cp)*, in the dose and purge of Pt(CH3)3Cp. Its barrier on the bare face is 0.60 eV. Made ten times faster both ways, it raises the growth a few cycles later from 0.034 to 0.12, the most of 21 tried that pile up no residue. Over the last 20 of 200 more cycles the mean growth is 0.12 with that haste, and 0.034 without."}}, "RPBE": {"outcomes": {"50 to 650 °C": "no growth of Pt"}, "°C": [100, 150, 200, 250, 300, 350, 400], "Pt in a cycle": [0, 0, 0, 0, 0, 0, 0], "Pt from the precursor alone, with no sink for its carbon": [0, 0, 0, 0, 0, 0, 0], "Pt from the precursor alone, if its residues can form solids, and its carbon graphite, with no barrier": [0, 0, 0, 0, 0, 0, 0], "C left in broken ligands by its first dose": [0, 0, 0, 0, 0, 0, 0], "at_400_°C_where_the_cycles_give_no_growth": {"left_on_each_nm2": {}, "most_limiting_step": "Pt(CH3)3(Cp)* → Pt(cyclo[CCHCHCHCH])(CH3)3* + H*, in the dose and purge of Pt(CH3)3Cp. Its barrier on the bare face is 0.57 eV. Made ten times faster both ways, it raises the growth a few cycles later from 2.1e-06 to 2.1e-05, the most of 24 tried that pile up no residue. Over the last 20 of 200 more cycles the mean growth is 2e-05 with that haste, and 2.1e-06 without."}}, "rev-vdW-DF2, if every adsorbate crowds every other": {"50 to 575 °C": "no growth of Pt, with solid C favoured", "600 to 650 °C": "self-limited growth, with solid C favoured"}}, "one_simulated_cycle": {"about": "Cycle 100 of rev-vdW-DF2's simulation at 100 °C, on each nm². Only the largest amounts are given.", "doses": [{"dose": "Pt(CH3)3Cp", "gases_given_off_less_taken_up": {"H2(g)": 3.0, "C6H6(g)": 2.8, "Pt(CH3)3Cp(g)": -1.0, "CH4(g)": 0.039, "CpH(g)": 0.02}, "left_after_its_purge": {"CH*": 3.0, "(Cp)*": 1.0, "CH2C*": 0.15}}, {"dose": "chd", "gases_given_off_less_taken_up": {"chd(g)": -1200000, "C6H6(g)": 1200000, "H2(g)": 1200000, "cyclo[CH2CH2CH2CH2CHCH](g)": 5.2, "CH4(g)": 3.0, "CpH(g)": 1.0, "C2H4(g)": 0.014}, "left_after_its_purge": {"C6H6*": 2.8, "CH2C*": 0.12}}]}, "simulated_window_up_to_400_°C": {"rev-vdW-DF2": "75 to 125 °C", "r²SCAN+rVV10": "50 to 125 °C", "optB88-vdW": "none", "RPBE": "none", "agreement": "The functionals disagree on whether there is one.", "rev-vdW-DF2, if every adsorbate crowds every other": "none", "what the precursor's own deposition leaves of each window if its carbon can also become graphite with no barrier": {"rev-vdW-DF2": "75 to 125 °C", "r²SCAN+rVV10": "50 to 125 °C"}, "caveat": "Within rev-vdW-DF2's window, a long dose of the precursor by itself favours solid C. It might go on decomposing on that solid, which the model can't show, so a real window may end far lower.", "solids_within_a_cycle": "At 100 °C rev-vdW-DF2 favours solid C after Pt(CH3)3Cp, by 1.03 eV an atom. The model keeps such atoms on top, for another dose to remove, so a real film may be less pure, or that solid.", "self-limited growth, without the window's other conditions": {"rev-vdW-DF2": "50 to 150 °C", "r²SCAN+rVV10": "50 to 150 °C", "optB88-vdW": "75 to 125 and 325 to 400 °C", "RPBE": "none"}}}